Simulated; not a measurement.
{"formula": "YCu2O4", "space_group": "C2/c", "property": "phonon spectrum", "method": {"name": "harmonic phonons by finite displacements in r²SCAN", "program": "The DFT code for the forces and phonopy 4.13 for the interpolation, with our own scripts for the force constants and sums", "known_error": "In our tests of r²SCAN on magnetic insulators, mostly with a U, the highest optical frequency at Γ, without any longitudinal shift, was typically 1% from the measured one and at worst 35% (17 crystals), and the entropy, which lacks the spins' part, up to 22% too low (4)."}, "notes": ["The force constants are from frozen waves at 6 distinct wavevectors, on a superlattice that is at least 11 Å across.", "The LO–TO splitting is from Born charges and ε∞ found by perturbation theory with PBEsol+U, on the crystal as relaxed in PBEsol+U, with a U of 7 eV on Cu, so the longitudinal modes and the highest frequency are less sure than the rest.", "The optical frequencies at Γ are without the shift of the longitudinal modes.", "The sums over the modes are given whether or not the crystal survives to each temperature, and leave out anharmonicity, thermal expansion and the spins' part.", "An instability between the calculated wavevectors could be missed, as could a weak one to a uniform strain.", "The Debye temperature is that of a Debye spectrum with the same mean frequency, and can lie far from the usual one, which rests on the sound waves.", "The dispersion's lines are in the reciprocal axes of the conventional cell, and run from Γ up to the wave that doubles the primitive cell. A point with * is interpolated, which is least sure for the lowest branches, and can make a real mode imaginary. At ζ = 0 the longitudinal modes have their shift for that direction.", "Wavevectors q are in the reciprocal axes of the conventional cell. After ≡ comes the shortest equivalent one.", "The remaining notes are on the crystal's structure and ground state.", "r²SCAN can choose the wrong magnetic order, or give one to a crystal that really has none."], "caution": "The crystal's structure or ground state is in some doubt; see the notes after the results.", "structure": {"cell": {"a": 7.843, "b": 9.561, "c": 5.599, "beta": 133.68}, "sites": [["Y", "4e", 0, 0.3752, 0.25], ["Cu", "4a", 0, 0, 0], ["Cu", "4c", 0.25, 0.25, 0], ["O", "8f", 0.154, 0.1786, 0.1954], ["O", "8f", 0.2106, 0.425, 0.0995]], "relaxed_in": "r²SCAN", "starting_structure": "a calculated one from the Materials Project"}, "values": {"has_imaginary_modes": false, "highest_frequency_cm-1": 655, "optical_frequencies_at_gamma_cm-1": [155, 158, 174, 179, 189, 190, 194, 198, 198, 202, 210, 212, 264, 272, 294, 310, 324, 333, 333, 359, 381, 395, 421, 436, 445, 468, 478, 506, 507, 510, 518, 531, 533, 550, 587, 598, 611, 621, 651], "highest_longitudinal_frequency_at_gamma_cm-1": 652, "frequencies_at_zone_boundary_cm-1": {"q = (1/2, 1/2, 1/2)": [90, 112, 118, 127, 135, 162, 170, 170, 179, 190, 203, 205, 211, 220, 224, 226, 252, 296, 298, 326, 338, 363, 378, 385, 396, 413, 420, 439, 460, 475, 483, 495, 515, 528, 557, 558, 580, 593, 601, 602, 628, 655], "q = (1/2, 1/2, 0)": [97, 111, 119, 127, 133, 152, 168, 171, 187, 192, 198, 204, 212, 217, 218, 233, 249, 300, 306, 336, 338, 346, 370, 392, 398, 413, 426, 439, 467, 477, 502, 505, 511, 527, 537, 566, 566, 586, 616, 620, 626, 629], "q = (1, 0, 0) ≡ (0, 1, 0)": [109, 110, 121, 122, 154, 163, 168, 173, 178, 184, 184, 193, 196, 211, 241, 241, 243, 251, 319, 342, 344, 371, 380, 383, 393, 405, 414, 441, 470, 473, 484, 501, 502, 519, 557, 571, 579, 590, 596, 601, 638, 649], "q = (1, 0, 1/2)": [122, 122, 128, 128, 156, 156, 159, 159, 176, 176, 195, 195, 209, 209, 237, 237, 277, 277, 325, 325, 348, 348, 379, 379, 395, 395, 416, 416, 479, 479, 501, 501, 518, 518, 545, 545, 583, 583, 618, 618, 639, 639], "q = (0, 0, 1/2)": [123, 123, 128, 128, 148, 148, 158, 158, 187, 187, 190, 190, 200, 200, 247, 247, 272, 272, 324, 324, 337, 337, 382, 382, 402, 402, 429, 429, 465, 465, 496, 496, 530, 530, 555, 555, 576, 576, 617, 617, 629, 629]}, "dispersion_cm-1": {"(ζ, 0, 0)": {"ζ = 0": [0, 0, 0, 155, 158, 174, 185, 189, 194, 198, 198, 199, 202, 210, 212, 265, 279, 294, 310, 324, 333, 333, 373, 389, 395, 421, 436, 445, 478, 505, 506, 510, 518, 528, 531, 533, 550, 590, 598, 611, 626, 651], "ζ = 1/2*": [85, 89, 130, 139, 140, 154, 163, 163, 167, 194, 195, 207, 218, 219, 234, 239, 259, 277, 309, 333, 340, 353, 372, 389, 391, 411, 433, 442, 471, 483, 487, 509, 512, 534, 547, 557, 562, 594, 600, 602, 635, 643], "ζ = 1": [109, 110, 121, 122, 154, 163, 168, 173, 178, 184, 184, 193, 196, 211, 241, 241, 243, 251, 319, 342, 344, 371, 380, 383, 393, 405, 414, 441, 470, 473, 484, 501, 502, 519, 557, 571, 579, 590, 596, 601, 638, 649]}, "(0, ζ, 0)": {"ζ = 0": [0, 0, 0, 155, 161, 174, 179, 189, 189, 195, 198, 200, 202, 210, 221, 264, 272, 294, 322, 324, 333, 333, 359, 381, 395, 428, 436, 447, 468, 478, 507, 510, 510, 529, 531, 533, 550, 587, 598, 621, 636, 652], "ζ = 1/2*": [56, 60, 133, 150, 164, 166, 170, 174, 178, 183, 191, 196, 203, 204, 213, 251, 256, 296, 318, 319, 335, 357, 369, 396, 398, 405, 417, 456, 472, 482, 490, 496, 503, 526, 536, 557, 557, 595, 611, 621, 628, 644], "ζ = 1": [109, 110, 121, 122, 154, 163, 168, 173, 178, 184, 184, 193, 196, 211, 241, 241, 243, 251, 319, 342, 344, 371, 380, 383, 393, 405, 414, 441, 470, 473, 484, 501, 502, 519, 557, 571, 579, 590, 596, 601, 638, 649]}, "(0, 0, ζ)": {"ζ = 0": [0, 0, 0, 155, 158, 174, 185, 190, 190, 194, 198, 198, 203, 210, 212, 271, 276, 294, 310, 324, 333, 333, 380, 388, 395, 421, 436, 445, 478, 486, 506, 510, 518, 520, 531, 533, 550, 598, 611, 614, 621, 651], "ζ = 1/4*": [66, 68, 119, 140, 156, 157, 170, 172, 179, 182, 191, 197, 206, 218, 230, 255, 267, 296, 309, 327, 329, 343, 381, 387, 401, 414, 424, 449, 463, 483, 486, 502, 517, 535, 538, 555, 560, 591, 609, 615, 625, 645], "ζ = 1/2": [123, 123, 128, 128, 148, 148, 158, 158, 187, 187, 190, 190, 200, 200, 247, 247, 272, 272, 324, 324, 337, 337, 382, 382, 402, 402, 429, 429, 465, 465, 496, 496, 530, 530, 555, 555, 576, 576, 617, 617, 629, 629]}}, "density_of_states": {"bin_width_cm-1": 40, "percent_of_modes": [0, 1, 4, 9, 13, 9, 5, 4, 7, 7, 7, 5, 7, 7, 6, 7, 2]}, "mean_frequency_cm-1": 352, "mean_frequency_by_element_cm-1": {"Y": 184, "Cu": 252, "O": 443}, "debye_temperature_of_the_mean_frequency_K": 675, "widest_gap_cm-1": 0, "zero_point_energy_meV_per_atom": 65.4, "vibrational_free_energy_meV_per_atom": {"50 K": 65, "100 K": 64, "200 K": 56, "298 K": 41, "600 K": -43, "1000 K": -209}, "vibrational_entropy_J_per_K_mol_atoms": {"50 K": 0.8, "100 K": 3.9, "200 K": 11.6, "298 K": 18.5, "600 K": 33.6, "1000 K": 45.8}, "isochoric_heat_capacity_J_per_K_mol_atoms": {"50 K": 2.2, "100 K": 7.3, "200 K": 15.2, "298 K": 19.3, "600 K": 23.2, "1000 K": 24.3}, "isochoric_specific_heat_at_298_K_J_per_g_K": 0.482, "mean_on_site_force_constant_N_per_m": {"Y": 199, "Cu": 318, "O": 202}, "rms_displacement_along_one_axis_at_298_K_Å": {"Y": 0.064, "Cu": 0.065, "O": 0.074}, "rms_displacement_along_one_axis_at_0_K_Å": {"Y": 0.034, "Cu": 0.037, "O": 0.053}, "rms_displacement_by_axis_at_298_K_Å": {"Y": {"a": 0.065, "b": 0.06, "c": 0.065}, "Cu": {"a": 0.069, "b": 0.057, "c": 0.07}, "O": {"a": 0.078, "b": 0.066, "c": 0.077}}}, "ground_state": {"method": "r²SCAN", "program": "dft", "energy_above_hull_meV_per_atom": 0, "magnetic_order": "antiferromagnetic"}, "notes_on_the_results": {"notes": ["The zone's boundary is listed only where a wave doubles the cell. The softest mode there has 52% of its kinetic energy on Y, 25% on Cu and 23% on O.", "The spectrum has no gap wider than 6 cm⁻¹.", "The forces are those of its calculated antiferromagnetic order at 0 K.", "The remaining notes are on the crystal's structure and ground state.", "Without a U, the gap in r²SCAN of a compound with moments on an open d shell can be several times too narrow."]}, "run_times": {"this_property": ["r²SCAN single point, 110 runs (spin-polarised): from 33 s (14 atoms, 384 k-points) to 3.2 min (28 atoms, 192 k-points) on 16 vCPUs (AMD EPYC), summing to 2.7 h.", "PBEsol+U single point, 4 runs (14 atoms, spin-polarised): from 9 s (36 k-points, light settings) to 15 s (60 k-points) on 4 vCPUs (AMD EPYC), summing to 47 s.", "PBEsol+U single point, 2 runs (14 atoms, spin-polarised): 22 s (245 k-points) and 24 s (256 k-points) on 16 vCPUs (AMD EPYC).", "PBEsol+U search for the lowest filling of the orbitals, 2 runs (14 atoms, 16 k-points, spin-polarised, light settings): 7 to 16 s each on 4 vCPUs (AMD EPYC).", "PBEsol+U relaxation (14 atoms, 120 k-points, spin-polarised, 7 steps): 30 s on 16 vCPUs (AMD EPYC).", "PBEsol+U single point with band energies, 3 runs (14 atoms, 245 k-points, spin-polarised): from 18 s (bands at 15 k-points) to 50 s (bands at 448 k-points) on 16 vCPUs (AMD EPYC), summing to 87 s.", "PBEsol+U DFPT permittivity and Born charges with their ground state (14 atoms, 245 k-points, 768-point k-mesh for the field's response in a reduced basis, spin-polarised): 8.7 min on 32 vCPUs (AMD EPYC).", "phonopy, phonon spectrum and thermal properties from given force constants (14 atoms): 14 s on 4 vCPUs (Intel Xeon).", "phonopy, phonon density of states from given force constants (14 atoms): 6 s on 4 vCPUs (Intel Xeon).", "phonopy, phonon dispersion from given force constants (14 atoms): 1 s on 4 vCPUs (Intel Xeon).", "Together these used 48 vCPU-hours."]}}